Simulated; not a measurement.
{"formula": "MgB12C2", "space_group": "Imma", "property": "dielectric response", "method": {"name": "r²SCAN perturbation theory, at 0 K", "program": "dft", "known_error": "In our tests against measurements, in r²SCAN, electronic permittivities of main-group and closed-shell compounds were typically 4% too high (65 crystals), and static ones under 20 were 4% off (85, mostly measured at room temperature)."}, "notes": ["The indices and the reflectance, at normal incidence, hold well below the gap and above the vibrations, and the polarisability is by Clausius and Mossotti's relation. A single permittivity is a mean over directions, and the single index and the reflectance follow from the mean electronic permittivity. The principal indices are listed lowest first, and the birefringence is their spread.", "Tensors have x along a and y in the plane of a and b, and a Born tensor is that of the atom at its site's listed position, with a row for each direction of the field. An element's sites are numbered in the structure's order.", "The listed frequencies are harmonic, at Γ and transverse, with each degenerate set given once. Stability away from Γ wasn't calculated.", "The remaining notes are on the crystal's structure and ground state.", "The gap in r²SCAN is typically 20 to 30% too narrow, by our tests."], "caution": "Some of these results are doubtful; see the notes after them.", "values": {"static_permittivity": 11.7, "electronic_permittivity": 7.39, "ionic_permittivity": 4.27, "refractive_index": 2.72, "principal_refractive_indices": [2.661, 2.714, 2.781], "birefringence": 0.12, "reflectance_below_the_gap": 0.214, "electronic_polarisability_Å3_per_formula_unit": 17.7, "static_permittivity_tensor": [[14.4, 0, 0], [0, 10.5, 0], [0, 0, 10.1]], "electronic_permittivity_tensor": [[7.37, 0, 0], [0, 7.08, 0], [0, 0, 7.74]], "born_charges_e": [{"site": "Mg", "mean": 2.79, "tensor": [[2.55, 0, 0], [0, 3.03, 0], [0, 0, 2.81]]}, {"site": "B1", "mean": 0.33, "tensor": [[-0.14, 0, 0], [0, 0.22, 0.48], [0, 0.53, 0.9]]}, {"site": "B2", "mean": -0.35, "tensor": [[-0.48, 0, 0], [0, 0.03, -0.06], [0, 0.13, -0.59]]}, {"site": "B3", "mean": -0.36, "tensor": [[-0.27, -0.07, -0.31], [-0.13, -0.65, -0.01], [-0.21, 0.05, -0.16]]}, {"site": "B4", "mean": 0.18, "tensor": [[0.57, -0.38, 0.35], [-0.39, -0.02, -0.09], [0.44, -0.22, -0.01]]}, {"site": "C", "mean": -1.02, "tensor": [[-1.25, 0, 0], [0, -0.44, -0.04], [0, -0.2, -1.37]]}], "infrared_active_frequencies_cm-1": [146, 241, 266, 459, 538, 550, 587, 589, 617, 622, 626, 679, 700, 701, 714, 726, 757, 788, 788, 794, 834, 843, 845, 862, 894, 904, 964, 970, 978, 998, 1036, 1077, 1241], "permittivity_that_each_adds": [2.25, 1.08, 0.65, 0.01, 0.0, 0.02, 0.0, 0.0, 0.0, 0.0, 0.0, 0.0, 0.0, 0.0, 0.02, 0.0, 0.01, 0.01, 0.0, 0.0, 0.0, 0.01, 0.0, 0.0, 0.0, 0.0, 0.0, 0.08, 0.05, 0.04, 0.01, 0.01, 0.0], "other_optical_frequencies_cm-1": [200, 206, 249, 386, 397, 397, 434, 450, 452, 519, 524, 524, 548, 566, 591, 608, 624, 630, 642, 647, 657, 703, 728, 729, 733, 759, 772, 775, 782, 787, 794, 801, 806, 809, 818, 822, 825, 857, 872, 878, 892, 913, 929, 948, 976, 992, 1016, 1021, 1024, 1032, 1057, 1059, 1074, 1238], "highest_polar_longitudinal_frequency_cm-1": 1241}, "structure": {"cell": {"a": 5.603, "b": 9.802, "c": 7.916}, "sites": [["Mg", "4e", 0, 0.25, 0.1379], ["B", "8h", 0, 0.0936, 0.6814], ["B", "8h", 0, 0.1671, 0.4794], ["B", "16j", 0.1615, 0.0641, 0.3396], ["B", "16j", 0.2396, 0.085, 0.948], ["C", "8h", 0, 0.1619, 0.871]], "relaxed_in": "r²SCAN", "starting_structure": "a calculated one from the Materials Project"}, "ground_state": {"method": "r²SCAN", "program": "dft", "energy_above_hull_meV_per_atom": 0, "magnetic_order": "none"}, "notes_on_the_results": {"notes": ["The k-mesh may be coarse for the vibrations. It wasn't refined further, since a small error in their forces would change the static permittivity by under 4%.", "Of the 4.27 that the ions add to the mean permittivity, 2.25 comes from the vibration at 146 cm⁻¹ (kinetic energy 86% Mg and 11% B), 1.08 from that at 241 cm⁻¹ (85% Mg and 12% B) and 0.65 from that at 266 cm⁻¹ (84% Mg and 15% B). The polar vibrations' mean frequency, weighted by what each adds and taken over inverse squares, is 178 cm⁻¹.", "The lowest optical vibration's kinetic energy is 86% Mg and 11% B, and the highest one's 100% B.", "The structure's symmetry forbids piezoelectricity."]}, "run_times": {"this_property": ["r²SCAN DFPT Γ-point phonons, permittivity and Born charges with their ground state (30 atoms, 75 k-points, 75-point k-mesh for the density and further k-points of its own for the field's response): 52 s on 16 vCPUs (AMD EPYC)."]}}